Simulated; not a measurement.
{"formula": "BaN2", "space_group": "C2/c", "property": "phonon-limited electrical resistivity", "method": {"name": "An attempt at harmonic phonons and their coupling to the electrons by linear response in r²SCAN, without spin–orbit coupling, and then at the Boltzmann equation, whose result our own script scales to the converged plasma energy", "program": "dft", "known_error": "In our tests it gave 0.35 to 1.6 times the measured resistivities of 37 compounds, and typically 0.85 times."}, "notes": ["The remaining notes are on the crystal's structure and ground state.", "r²SCAN makes azides too stable beside N₂. So an azide can seem stable though the real one would release energy by giving off N₂."], "caution": "Some of these results are doubtful; see the notes after them.", "structure": {"cell": {"a": 7.162, "b": 4.406, "c": 7.324, "beta": 105.28}, "sites": [["Ba", "4e", 0, 0.1989, 0.25], ["N", "8f", 0.2033, 0.3552, 0.9546]], "relaxed_in": "r²SCAN", "starting_structure": "a measured one from the Crystallography Open Database"}, "values": {"resistivity_300K_microohm_cm": null}, "ground_state": {"method": "r²SCAN", "program": "dft", "energy_above_hull_meV_per_atom": 0, "magnetic_order": "antiferromagnetic"}, "notes_on_the_results": {"notes": ["No value is given. The ground state has moments, which a run in PBEsol didn't keep, and this calculation is of the crystal without them.", "The run's numbers follow all the same. They may be far off.", "The DFT code relaxed the crystal again in r²SCAN, where its volume is 0.6% smaller. Linear response gave its harmonic phonons and their coupling to the electrons, on a mesh that stands for a supercell 11 Å wide. The electrons' smearing of 0.4 eV, with which the phonons were calculated, can hide a weak charge-density wave. For the sums over the Fermi surface, the phonons and their coupling were interpolated onto a much denser mesh.", "By the Boltzmann equation, phonons give a perfect crystal 15.2 μΩ cm at 300 K, as the inverse of its mean conductivity. Its principal values are 10.8 at 23° to a, 12.3 along b and 41.5 at 9° to c.", "Carriers, in r²SCAN: a plasma energy of 4.68 eV, 0.48 states per eV per atom at the Fermi level, and a root mean square speed of 0.57 × 10⁶ m/s. The plasma energy is a root mean square over directions. Its principal values are 2.82 at 10° to c, 5.19 along b and 5.55 at 25° to a.", "Scattering: λ = 0.29, and λ_tr = 0.32 with each collision counted by how much it turns the current. Half of λ_tr comes from phonons under 24.1 meV. The lifetime, by Drude's formula, is 14.7 fs.", "In μΩ cm, the resistivity is 1207 λ_tr over the square of the plasma energy in eV, times 0.88 for how fully 300 K excites the phonons, and times 0.98 for the rest: the current favours the states that scatter least, and the bands change within kT of the Fermi level. With only the temperature and the phonons' excitation changed, as in Ziman's formula, it rises by 0.395% per K at 300 K, and falls to 1.8 μΩ cm at 77 K, where that formula errs high. Half of the resistivity at 77 K comes from phonons under 11.6 meV.", "The mean free path, weighted by the current, is 9.21 nm. A square wire 8 nm wide along b, the best of three directions at right angles, would have 24.3 μΩ cm, if its walls scatter every electron diffusely. Wires in other directions may differ: in our two tests on cubic metals, they gave up to 7% more in NiAl, and about twice as much in ReO₃.", "By Drude's formula, the resistivity is scaled from the plasma energy on the Fermi surface's mesh to the converged one. The mean free path isn't scaled, and its change with the mesh isn't given. With an eighth of the points on the mesh for the Fermi surface, the resistivity comes out within 1%, and the wire's differs by 1%. The full mesh's density of states is within 3% of the converged one. The phonons' own mesh wasn't refined. The phonons were calculated directly at none of the wavevectors that would double the primitive cell, so an instability there could be missed.", "The remaining notes are on the crystal's structure and ground state.", "An estimate puts this formula's other structure higher. It rests on a stored DFT result in the DFT code's r²SCAN.", "Only some starts reach its moments, and DFT often gives such a metal moments that the real one lacks, so this one's may not be real.", "In its magnetic order, a distortion strains the crystal by up to 0.3%, which is averaged out in the structure that is given."]}, "run_times": {"this_property": ["r²SCAN single point, 2 runs (6 atoms): 6 s (96 k-points) and 22 s (768 k-points) on 4 vCPUs (AMD EPYC).", "r²SCAN relaxation (6 atoms, 405 k-points, 5 steps): 10 s on 16 vCPUs (AMD EPYC).", "r²SCAN DFPT electron–phonon coupling with its ground state, Boltzmann resistivity and Eliashberg equations (6 atoms, 405 k-points, 15-point q-mesh, 7,680-point fine k- and q-mesh): 2.1 h on 60 vCPUs (Intel Xeon).", "Together these used 128 vCPU-hours."]}}